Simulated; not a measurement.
{"formula": "SmIr3B2", "space_group": "P6/mmm", "property": "Seebeck coefficient against doping and temperature", "of": {"carriers": "electrons"}, "method": {"name": "Boltzmann equation at a constant relaxation time, on HSE06's bands without spin–orbit coupling", "program": "Our DFT code and BoltzTraP2 26.3.1", "known_error": "In our tests on five undoped semimetals at 300 K, it had the wrong sign in two, and missed the measured coefficients by 8 to 79 μV/K, while it gave another, Fe₂VAl, a false gap of about 1 eV. In later tests with our DFT code on ScAs and WSi₂, whose bands overlap by over 1 eV, it had the right signs, and missed their small coefficients by up to 7 μV/K. Our only test on a doped crystal whose bands overlap by over 0.1 eV in r²SCAN was Cu₃SbSe₄, which is really a semiconductor, and there it missed measured coefficients by up to 370 μV/K. Those tests were with spin–orbit coupling. Our tests had bands that were fitted to HSE06's levels at fewer k-points."}, "notes": ["Each mass is that of one parabolic band with as many electrons and the same conductivity or Seebeck coefficient. Those are of the electrons alone, and count the undoped crystal's own among them.", "The values without an axis are for grains of all orientations side by side.", "While one sign of carrier conducts, the coefficient depends on how the relaxation time changes with energy, and not on its length. The second set of values has scattering in proportion to the density of states, which in doped crystals missed measurements by more, nearly always falling short, and sometimes had the wrong sign. Among undoped semimetals it had the measured sign in CoSi, NbP, NbAs, TaAs and ScAs, but on r²SCAN's bands not in Fe₂VAl.", "Doping only moves the Fermi level in the static crystal's bands, which is crude at 10²¹ per cm³. Phonon drag and polarons are left out, and whether the crystal can be so doped or so heated isn't calculated.", "The remaining notes are on the crystal's structure and ground state.", "Sm is calculated as trivalent, with its 4f electrons held in the core, so their moment and levels are left out. Its PAW file is pslibrary's, regenerated with an added f projector that was set by agreement with VASP.", "The ground state's values with spin–orbit coupling are our DFT code's without it, plus the changes that VASP finds in r²SCAN, since our DFT code can't add it with our PAW files that hold 4f electrons in the core."], "caution": "Some of these results are doubtful; see the notes after them.", "values": {"net_doping_per_cm3": [1e+18, 1e+19, 1e+20, 1e+21], "seebeck_coefficient_microvolt_per_K": {"300 K": [-5, -5, -5, -5], "600 K": [-10, -10, -10, -10], "900 K": [-15, -15, -15, -16]}, "seebeck_coefficient_with_scattering_by_density_of_states_microvolt_per_K": {"300 K": [-5, -5, -5, -3], "600 K": [-9, -9, -9, -5], "900 K": [-12, -12, -11, -8]}, "seebeck_coefficient_by_axis_microvolt_per_K": {"a": {"300 K": [-2, -2, -2, 0], "600 K": [-5, -5, -4, -1], "900 K": [-8, -8, -8, -4]}, "c": {"300 K": [-8, -8, -8, -9], "600 K": [-14, -14, -15, -18], "900 K": [-21, -21, -21, -26]}}, "conductivity_over_relaxation_time_1e18_per_ohm_m_s": {"300 K": [360, 360, 360, 370], "600 K": [360, 360, 360, 370], "900 K": [360, 360, 360, 370]}, "conductivity_over_relaxation_time_by_axis_1e18_per_ohm_m_s": {"a": {"300 K": [270, 270, 270, 270], "600 K": [270, 270, 270, 270], "900 K": [260, 260, 260, 260]}, "c": {"300 K": [530, 530, 530, 570], "600 K": [540, 540, 540, 580], "900 K": [550, 550, 560, 590]}}, "undoped_seebeck_coefficient_microvolt_per_K": {"300 K": -5, "600 K": -10, "900 K": -15}, "undoped_seebeck_coefficient_with_scattering_by_density_of_states_microvolt_per_K": {"300 K": -5, "600 K": -9, "900 K": -12}, "undoped_seebeck_coefficient_by_axis_microvolt_per_K": {"a": {"300 K": -2, "600 K": -5, "900 K": -8}, "c": {"300 K": -8, "600 K": -14, "900 K": -21}}, "undoped_conductivity_over_relaxation_time_1e18_per_ohm_m_s": {"300 K": 360, "600 K": 360, "900 K": 360}, "undoped_conductivity_over_relaxation_time_by_axis_1e18_per_ohm_m_s": {"a": {"300 K": 270, "600 K": 270, "900 K": 260}, "c": {"300 K": 530, "600 K": 540, "900 K": 550}}, "undoped_carriers_of_each_sign_per_cm3": {"300 K": 2.1e+21, "600 K": 2.1e+21, "900 K": 2.3e+21}, "fermi_level_above_the_conduction_band_bottom_eV": {"300 K": [0.76, 0.77, 0.77, 0.83], "600 K": [0.76, 0.77, 0.77, 0.83], "900 K": [0.76, 0.76, 0.77, 0.83]}, "conductivity_mass_in_electron_masses": {"300 K": [0.36, 0.36, 0.36, 0.38], "600 K": [0.37, 0.37, 0.37, 0.38], "900 K": [0.38, 0.38, 0.38, 0.4]}, "seebeck_mass_in_electron_masses": {"300 K": [1.3, 1.3, 1.3, 1.3], "600 K": [1.3, 1.3, 1.3, 1.3], "900 K": [1.3, 1.3, 1.3, 1.4]}, "highest_power_factor_over_relaxation_time_1e10_W_per_m_K2_s": {"300 K": 0.88, "600 K": 3.7, "900 K": 9.1}, "doping_at_that_power_factor_per_cm3": {"300 K": 1e+21, "600 K": 1e+21, "900 K": 1e+21}, "seebeck_coefficient_at_that_power_factor_microvolt_per_K": {"300 K": -5, "600 K": -10, "900 K": -16}, "overlap_of_these_bands_eV": 1.56}, "structure": {"cell": {"a": 5.48, "c": 3.127}, "sites": [["Sm", "1a", 0, 0, 0], ["Ir", "3g", 0.5, 0, 0.5], ["B", "2c", "1/3", "2/3", 0]], "relaxed_in": "r²SCAN", "starting_structure": "a calculated one from the Materials Project"}, "ground_state": {"method": "r²SCAN", "program": "our DFT code", "energy_above_hull_meV_per_atom": 20, "magnetic_order_without_4f_moments": "none"}, "notes_on_the_results": {"notes": ["HSE06's levels were calculated at every k-point. A rough fit to them, from r²SCAN's bands, served only to choose the first of those k-points.", "The bands have an overlap of 1.56 eV, against an overlap of 1.46 eV in r²SCAN. A narrow gap or an overlap can change much with the method, and these results with it. The 4f electrons of Sm are held in the core. That leaves out their moments, which would scatter the carriers, and their levels, which may lie in the gap and trap them.", "Within 0.3 eV of their bottom, the conduction bands have minima at A (one valley). Valleys with a barrier of under 15 meV between them count as one. Where two bands cross, the interpolation can make the crossing look like a valley.", "These bands leave out spin–orbit coupling, which our DFT code can't give with the PAW files that we made to hold 4f in the core. It would change the coefficient wherever it splits or moves a band's edge.", "The sums count the calculated bands' states within 1.2 eV of the band edges, with BoltzTraP2's limit on the Fermi function's argument (fd._FD_XMAX) set to 60. For the second set, our script finds the mean squared velocity at each energy in bins of 0.005 meV, on up to eight randomly shifted k-meshes.", "BoltzTraP2 interpolated the bands from 796 k-points that symmetry leaves distinct, and misses further points in and around the overlap by about 2 meV. As a check, the sums were repeated with those further points in the interpolation, and on a coarser mesh of the interpolated bands, each time with other random shifts. That changes the given tables of Seebeck coefficients and conductivities by 1% or less, with a coefficient's size taken as at least 86 μV/K and at most 500.", "If the real crystal has a gap, even HSE06 may leave it too narrow or closed, since the structure was relaxed without one, which can move the bonds that set it.", "The undoped crystal's own electrons and holes change the coefficient by 10 μV/K or more up to 10²¹ per cm³ at 300 K, up to 10²¹ at 600 K and up to 10²¹ at 900 K, and the second set's often at heavier doping and lower temperature too. Those values hang on the overlap, and on giving electrons and holes the same relaxation time.", "The undoped values hang on the overlap, and the coefficient above all on the assumption that electrons and holes have the same relaxation time.", "The highest power factor is sought among the dopings of 10¹⁷ to 10²¹ per cm³ that give the coefficient the carriers' own sign, and leave the Fermi level within 0.5 eV of the overlap. At 300, 600 and 900 K it is still rising at one of those limits. At 300, 600 and 900 K its coefficient is under 100 μV/K in size, so the carriers' own conduction of heat would leave a poor thermoelectric."]}, "run_times": {"this_property": ["Our DFT code, r²SCAN single point with band energies, 8 runs (6 atoms, 832 k-points): from 9 s (bands at 16 k-points) to 26 s (bands at 276 k-points) on 4 vCPUs (Intel Xeon), summing to 1.7 min.", "Gaussian-process model of a hybrid's correction to the bands, 5 runs: 2 to 3 s each on 4 vCPUs, summing to 11 s.", "Our DFT code, HSE06 single point with band energies, 9 runs (6 atoms, 112 k-points, light settings): from 44 s (bands at 7 k-points) to 49 min (bands at 414 k-points) on 16 vCPUs (Intel Xeon), summing to 98 min.", "BoltzTraP2, band interpolation and Boltzmann transport, 3 runs (6 atoms, 9 bands): from 88 s (796 irreducible k-points) to 1.8 min (832 irreducible k-points) on 4 vCPUs, summing to 5.0 min.", "BoltzTraP2, band interpolation and search for valleys (6 atoms, 9 bands, 796 irreducible k-points): 54 s on 4 vCPUs (Intel Xeon).", "Together these used 27 vCPU-hours."]}}